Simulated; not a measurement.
{"material": "amorphous SiO₂/largely crystalline HfO₂ with an oxide layer of 50% Ca and 50% Sc", "family": "dipole layers between amorphous silica and largely crystalline hafnia", "design": {"dopant": "Sc", "codopant": "Ca", "share": 50}, "added_cations_1e14_per_cm2": {"Ca": 3.63, "Sc": 3.63}, "method": "Learned potentials made this structure. NEP89 quenched the two films, and PET-MAD relaxed them, and then, with every mass set to 25 u, melted the middle of the stack at 5000 K, held it at 3200 K for 4.5 ps, cooled it to 1400 K in 9 ps and then to 100 K, and relaxed it. r²SCAN at 500 eV (PAW, Γ point, dipole correction) then relaxed it for up to 12 steps, towards 0.12 eV/Å. Atoms tagged 0 stayed where the potentials put them, and those tagged 2 moved as one body. The undoped stacks' and crystalline oxides' values were calculated beforehand in the DFT code, with the same PAW files. A threshold shift is the vacuum step of a blank, which is the same stack with a layer of HfO₂, less this stack's.", "check_against_measurements": "This method missed its check: for six elements, differences between mean shifts were 0.32 V off, where 0.25 was allowed and predicting no change gives 0.44. That supports a large change's direction, and not its size. The other quantities are unchecked. No measured shift was compared for Ca. Measured with Sc alone, in other stacks: −0.05 V for a whole film of its oxide, with fixed charge taken out (Adachi et al., ECS Transactions 11(4), 157, 2007).", "limits": "There is no silicon channel, gate metal or fixed charge, and the layer was put at the interface by hand. The potentials have no explicit long-range electrostatics. PET-MAD's energies favour large dipoles more than r²SCAN's do, so it probably exaggerates differences between layers. The slab's free faces can set its gap. The melt's height is fixed by an assumed volume for each oxide, which the added thickness mostly repeats.", "note": "This is one small glass. Its step scatters from glass to glass by 0.6 to 1.2 V, depending on the layer, so only the mean of many is a prediction. A state's shares are as the DFT code divides it among the atoms, and another division would give other shares.", "zero_of_the_shifts": "The blank only adds HfO₂ to HfO₂, which should shift nothing, yet its vacuum step lies 0.26 ± 0.05 V from that of the stack with no layer, for an unknown cause. So the zero of these shifts is unsure by about that much, and those from the blank were mostly more negative than the measured ones.", "threshold_shift_of_all_cells_V": {"mean": -0.496, "standard_error": 0.076, "cells": 128, "mean_from_the_stack_with_no_layer": -0.231}, "r2SCAN": {"vacuum_step_hafnia_less_silica_eV": -1.401, "slab_gap_eV": 3.948, "highest_filled_state_shares": {"O": 0.95, "Si": 0.0, "Hf": 0.04, "Sc": 0.0, "Ca": 0.0}, "lowest_empty_state_shares": {"O": 0.47, "Si": 0.0, "Hf": 0.45, "Sc": 0.03, "Ca": 0.05}, "threshold_shift_V": -0.061, "largest_force_left_eV_per_angstrom": 0.11, "dopants": {"Ca": {"effective_coordination_number": 5.08, "oxygen_bond_angstrom": 2.377, "share_of_its_oxygens_on_Si": 0.23, "share_of_its_oxygens_on_Hf": 0.86}, "Sc": {"effective_coordination_number": 4.61, "oxygen_bond_angstrom": 2.039, "share_of_its_oxygens_on_Si": 0.17, "share_of_its_oxygens_on_Hf": 0.89}}, "Si_O_Si_bridges": 44, "oxygens_on_one_Si": 8, "O_O_bonds": 0}, "structure_from_the_learned_potentials": {"cell_angstrom": [10.5, 10.5, 29.0], "elements": "O Si O O O O O O O O O O O Si Si Si O O Si Si O O O O Si Si O Si Si O Si O Si O O O O Si O Si Si O O O Si O O O O O Si O O O O O O O Si O Si O Si O O Si Si Si Si O O O Hf O O Hf Hf O O O O O O O O O O O O Hf O O O Hf O Hf O O O O O O Hf O Hf O O Hf Hf Hf O O Hf O O O Hf Hf O O O O Hf O Hf Hf O Hf O Hf O Hf O O Hf Hf O O O Hf O O O Hf O O Sc O O O Ca O Sc Sc Sc O Ca O O O Ca Ca", "tags": "011001110001000011001101111100011001001110000010100101100001111000110011111211222221112122211112112122211122112122221122112121221122211222111212111111111111111111", "positions_angstrom": [[9.02, 7.674, 6.268], [6.4, 8.106, 13.751], [3.22, 7.522, 10.856], [6.569, 7.898, 8.877], [5.704, 0.952, 7.919], [9.951, 9.797, 11.734], [6.72, 6.687, 12.953], [2.532, 1.665, 10.089], [7.184, 9.766, 6.33], [5.627, 4.313, 5.701], [6.888, 3.154, 7.586], [1.177, 3.152, 11.725], [9.786, 10.264, 6.227], [10.114, 6.482, 6.606], [3.222, 9.884, 6.548], [6.782, 3.162, 5.958], [9.556, 7.613, 13.084], [2.614, 9.022, 12.859], [4.653, 4.762, 6.967], [9.652, 3.538, 6.242], [5.682, 6.064, 10.588], [0.549, 7.488, 10.757], [3.261, 10.345, 8.1], [5.735, 2.688, 9.961], [5.799, 5.585, 12.127], [1.912, 6.877, 10.132], [2.079, 9.741, 10.304], [9.829, 8.233, 11.561], [9.175, 4.836, 8.864], [6.327, 1.685, 5.467], [5.993, 0.391, 6.395], [7.023, 10.081, 10.27], [3.137, 9.067, 11.317], [0.166, 2.249, 6.101], [3.303, 5.57, 6.543], [2.203, 3.548, 14.427], [5.41, 5.811, 7.933], [2.508, 6.942, 6.96], [4.568, 9.828, 11.276], [5.537, 2.726, 11.562], [7.744, 8.803, 9.562], [2.224, 7.022, 8.552], [3.272, 8.268, 6.467], [9.987, 6.098, 8.198], [8.67, 9.215, 6.758], [1.891, 0.118, 5.926], [8.5, 7.875, 10.644], [4.352, 3.371, 7.804], [6.154, 1.316, 12.099], [10.084, 5.055, 5.795], [0.534, 0.724, 6.63], [9.808, 4.388, 10.266], [1.067, 7.062, 6.248], [2.077, 1.185, 12.912], [3.949, 2.792, 11.921], [8.748, 9.251, 8.38], [8.274, 3.358, 5.386], [9.363, 3.619, 7.825], [5.638, 2.512, 8.392], [2.484, 6.701, 14.351], [6.096, 10.277, 11.572], [4.382, 5.451, 12.839], [0.521, 4.595, 11.289], [4.597, 10.316, 5.827], [0.81, 0.624, 8.259], [6.348, 6.304, 9.133], [2.484, 2.131, 11.66], [3.181, 8.115, 14.101], [2.168, 0.381, 9.149], [7.698, 5.417, 9.128], [6.762, 9.383, 12.763], [1.779, 5.324, 10.592], [2.129, 2.394, 18.538], [1.832, 4.256, 17.694], [9.619, 1.815, 14.376], [2.047, 0.77, 23.181], [1.91, 9.435, 19.488], [2.868, 9.081, 15.358], [3.796, 7.169, 23.613], [3.796, 9.976, 23.554], [7.294, 9.978, 23.561], [7.297, 1.919, 23.612], [3.796, 4.726, 23.559], [7.671, 5.59, 15.245], [6.215, 5.205, 18.402], [3.64, 6.405, 19.201], [9.036, 4.773, 21.605], [1.186, 0.729, 19.116], [9.045, 7.494, 21.798], [9.045, 0.772, 23.184], [5.544, 10.021, 21.6], [0.594, 6.188, 18.925], [1.637, 8.715, 17.697], [2.184, 5.146, 19.592], [4.181, 0.889, 15.074], [2.046, 6.021, 23.186], [10.374, 4.989, 12.744], [9.061, 10.466, 17.074], [9.035, 10.022, 21.599], [5.758, 7.941, 17.809], [7.294, 4.729, 23.567], [5.545, 4.773, 21.604], [5.547, 0.771, 23.185], [6.786, 3.073, 16.933], [5.186, 1.774, 16.477], [0.609, 3.297, 19.928], [3.796, 1.917, 23.611], [0.297, 3.357, 22.086], [10.431, 4.931, 17.282], [5.624, 6.826, 19.389], [2.044, 4.768, 21.603], [3.802, 8.996, 19.921], [3.798, 8.607, 22.083], [2.047, 2.242, 21.794], [5.546, 7.494, 21.8], [2.043, 10.017, 21.598], [2.286, 0.47, 14.814], [9.235, 7.123, 19.46], [0.294, 9.976, 23.551], [0.297, 7.169, 23.611], [7.363, 2.422, 19.934], [4.472, 5.985, 16.043], [0.297, 8.606, 22.081], [0.182, 8.553, 20.038], [7.296, 3.362, 22.088], [6.149, 4.956, 16.32], [7.298, 7.17, 23.614], [3.797, 3.358, 22.085], [10.187, 4.361, 15.325], [9.401, 6.062, 14.404], [0.298, 1.918, 23.61], [9.045, 6.023, 23.189], [5.548, 2.244, 21.799], [7.339, 7.732, 20.059], [10.024, 1.458, 16.255], [5.547, 6.022, 23.189], [9.046, 2.246, 21.797], [0.295, 4.727, 23.557], [6.227, 0.306, 17.401], [3.54, 4.938, 14.525], [3.362, 3.431, 19.865], [2.046, 7.491, 21.796], [8.812, 5.397, 18.408], [7.296, 8.611, 22.086], [7.285, 8.492, 15.059], [1.542, 1.595, 16.447], [7.246, 9.143, 17.024], [6.35, 4.02, 12.127], [9.596, 2.933, 17.641], [8.866, 8.135, 17.865], [3.582, 7.722, 17.1], [0.347, 10.094, 15.191], [7.732, 3.684, 18.54], [0.432, 3.252, 13.8], [10.475, 8.745, 16.663], [4.96, 3.611, 15.339], [5.506, 0.845, 19.63], [3.964, 1.675, 18.024], [4.809, 8.083, 13.987], [10.312, 6.77, 16.035], [9.519, 1.334, 19.698], [9.082, 10.146, 13.631]]}, "structure_after_r2SCAN": {"cell_angstrom": [10.5, 10.5, 29.0], "elements": "O Si O O O O O O O O O O O Si Si Si O O Si Si O O O O Si Si O Si Si O Si O Si O O O O Si O Si Si O O O Si O O O O O Si O O O O O O O Si O Si O Si O O Si Si Si Si O O O Hf O O Hf Hf O O O O O O O O O O O O Hf O O O Hf O Hf O O O O O O Hf O Hf O O Hf Hf Hf O O Hf O O O Hf Hf O O O O Hf O Hf Hf O Hf O Hf O Hf O O Hf Hf O O O Hf O O O Hf O O Sc O O O Ca O Sc Sc Sc O Ca O O O Ca Ca", "tags": "011001110001000011001101111100011001001110000010100101100001111000110011111211222221112122211112112122211122112122221122112121221122211222111212111111111111111111", "positions_angstrom": [[9.02, 7.674, 6.268], [6.523, 8.063, 13.676], [3.236, 7.549, 10.868], [6.569, 7.898, 8.877], [5.704, 0.952, 7.919], [9.983, 9.78, 11.69], [6.847, 6.654, 12.875], [2.611, 1.675, 10.032], [7.184, 9.766, 6.33], [5.627, 4.313, 5.701], [6.888, 3.154, 7.586], [1.23, 3.131, 11.645], [9.786, 10.264, 6.227], [10.114, 6.482, 6.606], [3.222, 9.884, 6.548], [6.782, 3.162, 5.958], [9.624, 7.583, 13.042], [2.728, 9.06, 12.895], [4.653, 4.762, 6.967], [9.652, 3.538, 6.242], [5.68, 6.05, 10.577], [0.569, 7.478, 10.722], [3.261, 10.345, 8.1], [5.769, 2.681, 9.953], [5.886, 5.555, 12.099], [1.944, 6.884, 10.132], [2.089, 9.766, 10.33], [9.855, 8.218, 11.526], [9.175, 4.836, 8.864], [6.327, 1.685, 5.467], [5.993, 0.391, 6.395], [7.045, 10.095, 10.235], [3.174, 9.097, 11.316], [0.166, 2.249, 6.101], [3.303, 5.57, 6.543], [2.231, 3.55, 14.342], [5.41, 5.811, 7.933], [2.508, 6.942, 6.96], [4.601, 9.857, 11.248], [5.597, 2.722, 11.551], [7.75, 8.796, 9.557], [2.224, 7.022, 8.552], [3.272, 8.268, 6.467], [9.987, 6.098, 8.198], [8.67, 9.215, 6.758], [1.891, 0.118, 5.926], [8.515, 7.865, 10.627], [4.352, 3.371, 7.804], [6.206, 1.312, 12.089], [10.084, 5.055, 5.795], [0.534, 0.724, 6.63], [9.839, 4.386, 10.248], [1.067, 7.062, 6.248], [2.137, 1.175, 12.829], [4.007, 2.807, 11.894], [8.748, 9.251, 8.38], [8.274, 3.358, 5.386], [9.363, 3.619, 7.825], [5.638, 2.512, 8.392], [2.584, 6.666, 14.263], [6.136, 10.282, 11.547], [4.488, 5.422, 12.833], [0.573, 4.58, 11.244], [4.597, 10.316, 5.827], [0.81, 0.624, 8.259], [6.348, 6.304, 9.133], [2.553, 2.137, 11.601], [3.319, 8.062, 14.078], [2.168, 0.381, 9.149], [7.698, 5.417, 9.128], [6.818, 9.363, 12.705], [1.832, 5.325, 10.574], [2.338, 2.284, 18.369], [2.031, 4.145, 17.54], [9.693, 1.711, 14.328], [2.275, 0.647, 23.032], [2.116, 9.336, 19.354], [3.058, 9.014, 15.353], [4.024, 7.046, 23.464], [4.024, 9.853, 23.405], [7.522, 9.855, 23.412], [7.525, 1.796, 23.463], [4.024, 4.603, 23.41], [7.738, 5.571, 15.188], [6.411, 5.094, 18.304], [3.868, 6.268, 19.123], [9.264, 4.65, 21.456], [1.401, 0.622, 18.964], [9.273, 7.371, 21.649], [9.273, 0.649, 23.035], [5.772, 9.898, 21.451], [0.806, 6.06, 18.81], [1.817, 8.572, 17.596], [2.4, 5.016, 19.447], [4.345, 0.817, 14.864], [2.274, 5.898, 23.037], [10.434, 4.954, 12.697], [9.26, 10.362, 17.055], [9.263, 9.898, 21.451], [5.99, 7.818, 17.71], [7.522, 4.606, 23.418], [5.773, 4.65, 21.456], [5.775, 0.648, 23.036], [6.928, 2.983, 16.788], [5.366, 1.666, 16.289], [0.845, 3.183, 19.782], [4.024, 1.794, 23.462], [0.525, 3.234, 21.937], [10.617, 4.815, 17.159], [5.841, 6.712, 19.3], [2.272, 4.645, 21.454], [4.015, 8.861, 19.745], [4.026, 8.483, 21.934], [2.275, 2.119, 21.645], [5.774, 7.371, 21.651], [2.271, 9.894, 21.45], [2.454, 0.353, 14.682], [9.46, 7.003, 19.336], [0.522, 9.853, 23.402], [0.525, 7.046, 23.462], [7.579, 2.33, 19.787], [4.544, 5.894, 16.02], [0.525, 8.483, 21.933], [0.397, 8.444, 19.899], [7.524, 3.239, 21.94], [6.236, 4.875, 16.24], [7.526, 7.047, 23.465], [4.025, 3.234, 21.936], [10.211, 4.265, 15.227], [9.478, 5.997, 14.345], [0.526, 1.794, 23.462], [9.273, 5.9, 23.04], [5.776, 2.121, 21.651], [7.566, 7.62, 19.929], [10.208, 1.316, 16.164], [5.775, 5.899, 23.041], [9.274, 2.122, 21.649], [0.523, 4.604, 23.408], [6.412, 0.202, 17.222], [3.617, 4.879, 14.489], [3.59, 3.288, 19.71], [2.274, 7.368, 21.647], [9.022, 5.281, 18.291], [7.524, 8.488, 21.937], [7.45, 8.455, 14.955], [1.73, 1.495, 16.297], [7.447, 9.032, 16.944], [6.451, 3.999, 12.091], [9.794, 2.809, 17.528], [9.076, 8.0, 17.739], [3.816, 7.694, 17.081], [0.495, 10.001, 15.095], [7.925, 3.581, 18.371], [0.478, 3.169, 13.714], [10.672, 8.617, 16.555], [5.044, 3.538, 15.24], [5.725, 0.824, 19.469], [4.163, 1.56, 17.835], [4.938, 8.012, 13.936], [10.482, 6.657, 15.931], [9.724, 1.225, 19.54], [9.151, 10.07, 13.605]]}, "run_times": ["melt and quench of 2 cells with the learned potential PET-MAD, 64 runs (162 atoms): 2,606 to 8,072 s each on 4 vCPUs (AMD EPYC, Intel Xeon).", "r²SCAN relaxation, 128 runs (162 atoms): 84 to 991 s each on 16 vCPUs (AMD EPYC, Intel Xeon).", "HSE06 single point, 4 runs (162 atoms): 425 to 813 s each on 16 vCPUs (AMD EPYC, Intel Xeon)."]}